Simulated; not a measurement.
{"formula": "Ca6Co(CN2)2N3", "space_group": "P2_12_12", "property": "piezoelectric response", "method": {"name": "r²SCAN, from the Berry phases and stresses of strained cells, the Born charges and the vibrations at Γ, at 0 K, with those charges from Berry phases, and with the electronic permittivity in PBEsol+U (U = 3.32 eV on Co), in its magnetic order", "program": "dft", "known_error": "In our tests of r²SCAN on three crystals like wurtzite, d₃₃ was 2 to 20% from the measured one, and a soft crystal's coefficients, or those whose electrons' and atoms' parts largely cancel, can be much further off; none of those tests was on a magnet."}, "notes": ["The coefficients are the independent ones of one domain, in Voigt's notation, with x along a and y in the plane of a and b. e is for a held strain, and d for a free crystal. Both change sign in the inverted crystal.", "The remaining notes are on the crystal's structure and ground state.", "r²SCAN can choose the wrong magnetic order, or give one to a crystal that really has none."], "caution": "Some of these results are doubtful; see the notes after them.", "values": {"largest_longitudinal_e_C_per_m2": 0.33, "largest_longitudinal_d_pC_per_N": 9.9, "largest_shear_d_pC_per_N": 44.9, "size_of_hydrostatic_d_pC_per_N": 0.0, "largest_longitudinal_g_mV_m_per_N": 74.9, "largest_thickness_coupling_k2_percent": 0.7, "largest_shear_thickness_coupling_k2_percent": 4.3, "largest_clamped_film_e31f_C_per_m2": 0.64, "largest_harvesting_figure_GPa": 3.2, "e_C_per_m2": {"e14": -0.6, "e25": -0.08, "e36": -0.19}, "d_pC_per_N": {"d14": -44.9, "d25": -2.1, "d36": -4.6}, "elastic_constants_GPa": {"C11": 133, "C12": 48.7, "C13": 40.9, "C22": 76.0, "C23": 27.6, "C33": 133, "C44": 13.3, "C55": 39.5, "C66": 41.4}}, "structure": {"cell": {"a": 9.373, "b": 13.94, "c": 3.589}, "sites": [["Ca", "4c", 0.0643, 0.3898, 0.4115], ["Ca", "4c", 0.1018, 0.8379, 0.0421], ["Ca", "4c", 0.2389, 0.5513, 0.9114], ["Co", "2a", 0, 0, 0.5593], ["C", "4c", 0.2112, 0.2175, 0.7186], ["N", "2b", 0, 0.5, 0.9116], ["N", "4c", 0.1136, 0.2571, 0.8879], ["N", "4c", 0.1725, 0.9408, 0.562], ["N", "4c", 0.1817, 0.6822, 0.4247]], "relaxed_in": "r²SCAN", "starting_structure": "a guess, made by putting other elements into another crystal's structure, and relaxing or resizing it with learned potentials"}, "ground_state": {"method": "r²SCAN", "program": "dft", "energy_above_hull_meV_per_atom": 0, "magnetic_order": "antiferromagnetic"}, "notes_on_the_results": {"notes": ["Perturbation theory here doesn't take r²SCAN with spin, so the electronic permittivity, on which k² and g rest in part, is PBEsol+U's. HSE06 gave no electronic permittivity. One of its runs stopped before its end. So PBEsol stood in for HSE06, with a U of 3.32 eV on Co. In our tests PBEsol+U's value was 8 to 34% above HSE06's in seven magnets, and 81% in one with a narrow gap, so it doesn't compare well with another crystal's in HSE06.", "The longitudinal e is largest in size along (x, y, z) = (0.58, 0.58, 0.58), at −0.33 C/m². Of that, +0.03 comes from the electrons with the atoms held, and −0.36 from the atoms' shifts.", "A plate's most nearly longitudinal thickness vibration has a coupling k² of up to 0.7%, with the plate's normal along (x, y, z) = (0.48, 0.65, 0.58). Along it, the static permittivity with the cell held is 13.7, and the stiffness against stretching is 97 GPa. A shear thickness vibration's k² is up to 4.3%, with the normal along (x, y, z) = (0.61, 0.00, 0.80). Its motion is along (x, y, z) = (0.00, 1.00, 0.00), with an e of 0.38 C/m² in size and a stiffness at zero field of 23.6 GPa. The static permittivity along that normal is 15.4.", "In a film that its substrate holds in the plane, the transverse coefficient e₃₁,f, which is the charge on its faces for a stretch in the plane, is up to 0.64 C/m² in size, with the film's normal along (x, y, z) = (0.78, 0.50, 0.37). With that normal, e₃₁,f is +0.64 C/m² for a stretch along (x, y, z) = (0.05, −0.65, 0.76), against −0.26 for one across that. Of the +0.64, −0.03 comes from the electrons with the atoms held, and +0.67 from the atoms' shifts, to which the vibration at 96 cm⁻¹ (74% Ca and 17% N, by kinetic energy) gives +0.37. The harvesting figure e₃₁,f²/ε is up to 3.2 GPa, with the normal along (x, y, z) = (0.75, 0.56, 0.36), where the film's relative permittivity is 14.4.", "In size, the largest longitudinal d is 9.9 pC/N, along (x, y, z) = (0.58, 0.58, 0.58). The largest voltage coefficient g of a plate with electrodes on its faces, which is d over the free crystal's permittivity, both along its normal, is 74.9 mV m/N, along (x, y, z) = (0.54, 0.62, 0.57). The largest shear coefficient of any cut is 44.9 pC/N in size, with the field along a, and the shear in the plane normal to the field. The crystal isn't polar, so an equal pressure on all sides gives no polarisation.", "For comparison, the crystal was relaxed again and calculated wholly in PBEsol, with a U of 3.32 eV on Co. Its volume there is 2.3% smaller. Its gap on the k-mesh is then 1.74 eV. That gives a largest longitudinal e of 0.33 C/m² and d of 9.2 pC/N. That relaxation, and any run in PBEsol with phonons or Berry phases, count in this record's times, but not in its values.", "The remaining notes are on the crystal's structure and ground state.", "Without a U, the gap in r²SCAN of a compound with moments on an open d shell can be several times too narrow."]}, "run_times": {"this_property": ["r²SCAN finite-difference Γ-point phonons with their ground state (64 atoms, 36 k-points, spin-polarised): 56 min on 16 vCPUs (AMD EPYC).", "r²SCAN single point with Berry-phase polarisation, 56 runs (64 atoms, spin-polarised): from 75 s (60 k-points) to 15 min (72 k-points) on 16 vCPUs, summing to 5.2 h.", "HSE06 single point (64 atoms, 12 k-points, spin-polarised): 4.5 min on 16 vCPUs (AMD EPYC).", "HSE06 DFPT permittivity and Born charges with their ground state, unfinished (64 atoms, 12 k-points, spin-polarised): 20 h on 32 vCPUs (Intel Xeon).", "PBEsol+U single point, 4 runs (64 atoms, spin-polarised): from 20 s (12 k-points) to 2.3 min (48 k-points) on 16 vCPUs, summing to 4.4 min.", "PBEsol+U search for the lowest filling of the orbitals (64 atoms, 4 k-points, spin-polarised, light settings): 1.7 min on 16 vCPUs (AMD EPYC).", "PBEsol+U single point with band energies, 4 runs (64 atoms, 48 k-points, spin-polarised): from 56 s (bands at 5 k-points) to 9.1 min (bands at 50 k-points) on 16 vCPUs, summing to 14 min.", "PBEsol+U DFPT permittivity and Born charges with their ground state (64 atoms, 16 k-points, further k-points of its own for the field's response, spin-polarised): 18 min on 16 vCPUs (Intel Xeon).", "PBEsol+U relaxation (64 atoms, 12 k-points, spin-polarised, 8 steps): 70 s on 16 vCPUs (AMD EPYC).", "PBEsol+U DFPT Γ-point phonons, permittivity and Born charges with their ground state (64 atoms, 16 k-points, 256-point k-mesh for the field's response in a reduced basis, spin-polarised): 5.0 h on 32 vCPUs (Intel Xeon).", "PBEsol+U single point with Berry-phase polarisation, 7 runs (64 atoms, 60 k-points, spin-polarised): 90 s to 5.3 min each on 16 vCPUs, summing to 24 min.", "Together these used 918 vCPU-hours."]}}